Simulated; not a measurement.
{"material": "amorphous SiO₂/largely crystalline HfO₂ with an oxide layer of 50% Ag and 50% Y, at 10.9×10¹⁴ cations/cm²", "family": "thinner and thicker dipole layers between amorphous silica and largely crystalline hafnia", "design": {"dopant": "Ag", "codopant": "Y", "share": 50, "cations": 12}, "added_cations_1e14_per_cm2": {"Ag": 5.44, "Y": 5.44}, "method": "Learned potentials made this structure. NEP89 quenched the two films, and PET-MAD relaxed them, and then, with every mass set to 25 u, melted the middle of the stack at 5000 K, held it at 3200 K for 4.5 ps, cooled it to 1400 K in 9 ps and then to 100 K, and relaxed it. r²SCAN at 500 eV (PAW, Γ point, dipole correction) then relaxed it for up to 12 steps, towards 0.12 eV/Å. Atoms tagged 0 stayed where the potentials put them, and those tagged 2 moved as one body. The undoped stacks' and crystalline oxides' values were calculated beforehand in the DFT code, with the same PAW files. A threshold shift is the vacuum step of a blank, which is the same stack with a layer of HfO₂, less this stack's. The blank's layer has as many cations as this one. What HSE06 adds to the blank is taken from a blank with eight. No cell was tested for whether bonds still join the silica to the hafnia.", "check_against_measurements": "At this dose the method failed its check. With La, Al and Y, mean shifts from the blank were 0.37 V off, where predicting no shift gives 0.29, though the three came out in the measured order. From the stack with no layer, which wasn't the check's zero, they were 0.20 V off. The measured values were interpolated or scaled from other doses, and the other elements and quantities are unchecked at this one. No measured shift was compared for Ag. Measured with Y alone, in other stacks: −0.14 V for 0.1 nm of its oxide, and −0.22 V for 0.7 nm (Zheng et al., IEEE Transactions on Electron Devices, 2022).", "limits": "There is no silicon channel, gate metal or fixed charge, and the layer was put at the interface by hand. The potentials have no explicit long-range electrostatics. PET-MAD's energies favour large dipoles more than r²SCAN's do, so it probably exaggerates differences between layers. The slab's free faces can set its gap. The melt's height is fixed by an assumed volume for each oxide, which the added thickness mostly repeats.", "note": "This is one small glass. Its step scatters from glass to glass by 0.6 to 1.2 V, depending on the layer, so only the mean of many is a prediction. A state's shares are as the DFT code divides it among the atoms, and another division would give other shares.", "zero_of_the_shifts": "The blank only adds HfO₂ to HfO₂, which should shift nothing, yet its vacuum step lies 0.41 ± 0.05 V from that of the stack with no layer, for an unknown cause. So the zero of these shifts is unsure by about that much, and those from the blank were mostly more negative than the measured ones.", "threshold_shift_of_all_cells_V": {"mean": -1.019, "standard_error": 0.088, "cells": 117, "mean_from_the_stack_with_no_layer": -0.579}, "r2SCAN": {"vacuum_step_hafnia_less_silica_eV": -1.319, "slab_gap_eV": 2.506, "highest_filled_state_shares": {"O": 0.41, "Si": 0.0, "Hf": 0.02, "Ag": 0.55, "Y": 0.02}, "lowest_empty_state_shares": {"O": 0.45, "Si": 0.04, "Hf": 0.04, "Ag": 0.44, "Y": 0.03}, "threshold_shift_V": -0.08, "largest_force_left_eV_per_angstrom": 0.094, "dopants": {"Ag": {"effective_coordination_number": 2.24, "oxygen_bond_angstrom": 2.172, "share_of_its_oxygens_on_Si": 0.75, "share_of_its_oxygens_on_Hf": 0.25}, "Y": {"effective_coordination_number": 5.58, "oxygen_bond_angstrom": 2.26, "share_of_its_oxygens_on_Si": 0.44, "share_of_its_oxygens_on_Hf": 0.66}}, "Si_O_Si_bridges": 41, "oxygens_on_one_Si": 14, "O_O_bonds": 0}, "structure_from_the_learned_potentials": {"cell_angstrom": [10.5, 10.5, 30.0], "elements": "O Si O O O Si Si Si Si O O Si O O Si O O Si O O O Si O O O O O Si Si Si O O O O O Si O Si O Si O O O Si Si O O O Si Si O O Si O Si O O O O O O Si O O Si O O O O O O Si Hf O O Hf O Hf O Hf O O Hf O Hf O O O O O Hf Hf Hf O O Hf O O O Hf O Hf O Hf O O O O Hf Hf Hf Hf O Hf O O O Hf O O O O O Hf O Hf O O O O Hf O O O O Hf O O O O O Hf O O O Ag Y Ag Y O O Ag Ag Y O Y Ag Y Y O Ag O O O O O O O", "tags": "000101101000011110101101111000110100010111000001100111101000011001010111222211211122221111112221221122221111221112222112212122111112211121222211111111111111111111111111", "positions_angstrom": [[9.705, 2.914, 5.308], [5.353, 4.503, 6.719], [2.316, 9.972, 5.832], [6.278, 3.436, 10.54], [0.91, 6.389, 7.648], [9.37, 6.216, 11.96], [6.584, 9.679, 11.038], [0.956, 6.766, 6.049], [6.424, 5.127, 15.778], [6.154, 0.969, 7.914], [7.594, 1.298, 5.746], [10.492, 2.656, 8.458], [0.578, 3.699, 7.363], [7.393, 8.533, 10.24], [4.897, 2.64, 10.943], [1.622, 7.289, 10.047], [2.224, 10.247, 10.372], [9.18, 1.547, 6.084], [5.3, 10.044, 10.079], [6.654, 5.392, 6.339], [8.927, 6.455, 10.422], [3.108, 9.705, 15.709], [1.204, 1.643, 8.836], [8.55, 8.533, 18.889], [0.154, 7.176, 12.224], [7.628, 0.412, 11.149], [9.802, 4.587, 12.136], [7.882, 5.614, 7.345], [3.874, 9.891, 6.369], [2.011, 6.292, 8.834], [2.559, 8.145, 15.765], [6.357, 6.137, 10.033], [5.508, 2.968, 6.202], [2.248, 5.647, 12.004], [10.183, 0.298, 5.735], [0.75, 9.684, 6.298], [4.953, 0.424, 5.666], [7.648, 7.083, 9.644], [9.308, 1.839, 7.683], [2.432, 4.361, 11.045], [10.123, 0.007, 10.242], [3.922, 3.874, 11.298], [0.666, 5.363, 5.226], [6.073, 1.426, 6.348], [3.725, 6.947, 6.531], [9.153, 5.271, 6.5], [5.13, 4.514, 8.34], [2.174, 4.819, 9.505], [10.288, 3.251, 11.324], [10.303, 4.247, 6.041], [4.221, 5.457, 6.074], [9.908, 3.388, 9.77], [1.032, 0.072, 9.345], [9.357, 9.979, 12.845], [6.321, 4.617, 9.439], [3.804, 10.355, 7.933], [9.595, 1.964, 11.98], [2.442, 7.147, 5.595], [4.506, 8.368, 6.294], [0.769, 9.697, 7.931], [0.193, 8.203, 5.832], [9.226, 0.414, 11.535], [5.78, 9.278, 12.373], [7.91, 7.113, 7.995], [4.909, 0.551, 8.883], [6.917, 3.713, 15.168], [7.689, 4.542, 8.566], [4.345, 1.874, 9.621], [3.37, 6.848, 8.128], [9.633, 2.765, 15.487], [8.323, 6.282, 13.148], [1.669, 7.143, 11.659], [0.908, 6.486, 24.336], [0.899, 2.484, 22.767], [0.908, 5.009, 22.952], [4.406, 1.232, 24.348], [4.628, 9.52, 16.244], [2.734, 10.113, 18.846], [2.657, 5.336, 24.768], [0.85, 2.464, 20.682], [4.763, 6.032, 19.572], [2.56, 6.026, 17.377], [6.155, 3.895, 23.241], [6.158, 0.084, 24.774], [0.904, 1.229, 24.347], [7.904, 10.263, 22.953], [6.972, 0.503, 16.264], [2.67, 3.491, 21.139], [2.9, 10.338, 14.233], [9.85, 6.503, 20.693], [8.49, 7.399, 17.192], [4.313, 1.982, 20.549], [7.906, 6.485, 24.338], [4.402, 7.733, 22.76], [0.906, 10.264, 22.946], [0.972, 6.87, 16.356], [2.654, 2.526, 24.722], [7.901, 2.486, 22.762], [9.676, 1.173, 20.615], [9.568, 10.257, 19.202], [6.158, 7.775, 24.715], [7.905, 1.234, 24.346], [4.407, 10.26, 22.959], [2.656, 3.894, 23.246], [9.612, 3.616, 21.16], [2.335, 0.052, 16.893], [2.37, 1.115, 20.155], [7.9, 5.845, 15.986], [6.155, 9.147, 23.243], [9.655, 9.15, 23.232], [6.056, 10.072, 17.733], [6.138, 4.619, 19.23], [7.597, 6.083, 19.338], [4.406, 6.48, 24.343], [2.649, 7.778, 24.713], [9.648, 2.53, 24.724], [7.901, 7.735, 22.753], [0.894, 7.801, 20.679], [2.378, 6.504, 20.48], [9.657, 5.34, 24.766], [4.405, 5.009, 22.952], [6.062, 1.181, 21.031], [9.656, 7.781, 24.703], [4.243, 7.656, 20.607], [4.402, 2.482, 22.762], [2.654, 9.146, 23.238], [4.51, 3.331, 19.12], [0.877, 3.655, 19.099], [6.532, 8.148, 17.318], [9.598, 9.009, 21.14], [8.057, 7.613, 20.629], [9.657, 0.086, 24.763], [6.156, 5.334, 24.766], [3.971, 8.503, 18.763], [5.727, 5.038, 17.24], [7.736, 2.1, 20.648], [2.651, 0.084, 24.767], [6.152, 8.389, 20.95], [7.905, 5.013, 22.95], [0.908, 7.735, 22.749], [6.153, 2.526, 24.717], [9.654, 3.897, 23.247], [6.362, 3.772, 21.072], [2.708, 9.01, 21.084], [4.922, 1.585, 12.151], [8.051, 10.345, 14.52], [9.531, 4.84, 19.338], [6.802, 7.787, 13.608], [8.33, 2.015, 17.014], [9.855, 8.238, 16.117], [2.675, 8.147, 12.386], [0.762, 9.846, 13.816], [4.002, 6.839, 13.573], [4.444, 7.158, 16.955], [4.582, 0.556, 18.861], [3.624, 10.131, 12.041], [5.955, 2.403, 13.823], [9.245, 4.609, 14.548], [2.786, 4.795, 19.184], [7.604, 0.564, 18.926], [0.786, 1.408, 15.859], [10.048, 0.928, 17.762], [7.826, 3.319, 18.862], [1.403, 3.188, 11.479], [0.893, 9.128, 19.098], [5.418, 6.165, 15.034], [10.108, 6.246, 17.769], [0.532, 5.655, 14.991]]}, "structure_after_r2SCAN": {"cell_angstrom": [10.5, 10.5, 30.0], "elements": "O Si O O O Si Si Si Si O O Si O O Si O O Si O O O Si O O O O O Si Si Si O O O O O Si O Si O Si O O O Si Si O O O Si Si O O Si O Si O O O O O O Si O O Si O O O O O O Si Hf O O Hf O Hf O Hf O O Hf O Hf O O O O O Hf Hf Hf O O Hf O O O Hf O Hf O Hf O O O O Hf Hf Hf Hf O Hf O O O Hf O O O O O Hf O Hf O O O O Hf O O O O Hf O O O O O Hf O O O Ag Y Ag Y O O Ag Ag Y O Y Ag Y Y O Ag O O O O O O O", "tags": "000101101000011110101101111000110100010111000001100111101000011001010111222211211122221111112221221122221111221112222112212122111112211121222211111111111111111111111111", "positions_angstrom": [[9.705, 2.914, 5.308], [5.353, 4.503, 6.719], [2.316, 9.972, 5.832], [6.285, 3.436, 10.534], [0.91, 6.389, 7.648], [9.403, 6.245, 11.925], [6.603, 9.692, 11.017], [0.956, 6.766, 6.049], [6.49, 5.134, 15.669], [6.154, 0.969, 7.914], [7.594, 1.298, 5.746], [10.492, 2.656, 8.458], [0.578, 3.699, 7.363], [7.41, 8.541, 10.235], [4.905, 2.646, 10.927], [1.629, 7.293, 10.04], [2.224, 10.238, 10.348], [9.18, 1.547, 6.084], [5.316, 10.036, 10.057], [6.654, 5.392, 6.339], [8.954, 6.47, 10.394], [3.168, 9.754, 15.606], [1.204, 1.643, 8.836], [8.624, 8.556, 18.752], [0.177, 7.21, 12.206], [7.633, 0.434, 11.12], [9.843, 4.622, 12.093], [7.882, 5.614, 7.345], [3.874, 9.891, 6.369], [2.011, 6.292, 8.834], [2.596, 8.212, 15.652], [6.374, 6.139, 10.039], [5.508, 2.968, 6.202], [2.246, 5.642, 11.994], [10.183, 0.298, 5.735], [0.75, 9.684, 6.298], [4.953, 0.424, 5.666], [7.661, 7.089, 9.637], [9.308, 1.839, 7.683], [2.435, 4.36, 11.035], [10.114, 0.031, 10.209], [3.928, 3.876, 11.278], [0.666, 5.363, 5.226], [6.073, 1.426, 6.348], [3.725, 6.947, 6.531], [9.153, 5.271, 6.5], [5.13, 4.514, 8.34], [2.166, 4.817, 9.498], [10.301, 3.266, 11.305], [10.303, 4.247, 6.041], [4.221, 5.457, 6.074], [9.913, 3.41, 9.755], [1.029, 0.072, 9.335], [9.393, 9.994, 12.794], [6.324, 4.621, 9.437], [3.804, 10.355, 7.933], [9.588, 1.989, 11.957], [2.442, 7.147, 5.595], [4.506, 8.368, 6.294], [0.769, 9.697, 7.931], [0.193, 8.203, 5.832], [9.228, 0.444, 11.5], [5.795, 9.299, 12.35], [7.91, 7.113, 7.995], [4.909, 0.551, 8.883], [6.995, 3.725, 15.057], [7.689, 4.542, 8.566], [4.341, 1.874, 9.612], [3.37, 6.848, 8.128], [9.736, 2.808, 15.422], [8.355, 6.301, 13.112], [1.694, 7.147, 11.651], [0.987, 6.491, 24.191], [0.979, 2.489, 22.623], [0.987, 5.014, 22.807], [4.485, 1.237, 24.203], [4.694, 9.548, 16.111], [2.802, 10.134, 18.735], [2.737, 5.34, 24.623], [0.931, 2.495, 20.54], [4.852, 6.045, 19.448], [2.65, 6.06, 17.231], [6.235, 3.9, 23.097], [6.237, 0.089, 24.629], [0.984, 1.234, 24.202], [7.983, 10.268, 22.808], [7.009, 0.563, 16.145], [2.751, 3.512, 20.989], [2.941, 10.403, 14.136], [9.922, 6.526, 20.552], [8.569, 7.427, 17.063], [4.387, 2.006, 20.409], [7.986, 6.49, 24.193], [4.482, 7.738, 22.615], [0.985, 10.269, 22.801], [1.051, 6.902, 16.226], [2.734, 2.531, 24.577], [7.98, 2.49, 22.617], [9.769, 1.201, 20.459], [9.654, 10.271, 19.068], [6.238, 7.78, 24.571], [7.984, 1.239, 24.201], [4.486, 10.265, 22.814], [2.735, 3.899, 23.101], [9.691, 3.638, 21.014], [2.429, 0.126, 16.791], [2.431, 1.141, 20.02], [7.962, 5.842, 15.917], [6.235, 9.152, 23.099], [9.734, 9.155, 23.087], [6.116, 10.102, 17.612], [6.217, 4.63, 19.086], [7.668, 6.108, 19.199], [4.486, 6.485, 24.198], [2.729, 7.783, 24.568], [9.728, 2.535, 24.579], [7.981, 7.74, 22.608], [0.97, 7.814, 20.534], [2.454, 6.529, 20.311], [9.736, 5.345, 24.621], [4.484, 5.014, 22.808], [6.141, 1.209, 20.883], [9.736, 7.786, 24.558], [4.321, 7.675, 20.456], [4.482, 2.486, 22.618], [2.734, 9.151, 23.093], [4.592, 3.343, 18.975], [0.957, 3.682, 18.953], [6.612, 8.192, 17.192], [9.677, 9.032, 20.993], [8.133, 7.634, 20.48], [9.736, 0.091, 24.619], [6.236, 5.339, 24.621], [4.06, 8.537, 18.625], [5.758, 5.049, 17.111], [7.818, 2.115, 20.51], [2.731, 0.088, 24.622], [6.229, 8.413, 20.813], [7.985, 5.018, 22.806], [0.988, 7.74, 22.604], [6.232, 2.531, 24.572], [9.733, 3.902, 23.102], [6.442, 3.793, 20.927], [2.781, 9.031, 20.933], [4.934, 1.586, 12.127], [8.08, 10.371, 14.441], [9.611, 4.868, 19.198], [6.883, 7.822, 13.511], [8.415, 2.021, 16.906], [9.914, 8.253, 15.961], [2.722, 8.146, 12.356], [0.805, 9.986, 13.72], [4.114, 6.873, 13.469], [4.522, 7.197, 16.815], [4.651, 0.576, 18.749], [3.641, 10.133, 11.993], [6.005, 2.388, 13.771], [9.309, 4.625, 14.48], [2.871, 4.815, 19.019], [7.686, 0.577, 18.785], [0.953, 1.537, 15.763], [10.135, 0.933, 17.627], [7.916, 3.342, 18.723], [1.413, 3.178, 11.469], [0.97, 9.135, 18.944], [5.501, 6.178, 14.91], [10.198, 6.302, 17.654], [0.618, 5.658, 14.886]]}, "run_times": ["melt and quench of 2 cells with the learned potential PET-MAD, 64 runs (168 atoms): 2,908 to 5,626 s each on 4 vCPUs (AMD EPYC, Intel Xeon).", "r²SCAN relaxation, 120 runs (168 atoms): 112 to 866 s each on 16 vCPUs (AMD EPYC, Intel Xeon).", "HSE06 single point, 4 runs (168 atoms): 666 to 1,757 s each on 16 vCPUs (AMD EPYC, Intel Xeon)."]}